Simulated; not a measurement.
{"formula": "CaRh6SbAs3", "space_group": "P-6m2", "property": "Mössbauer parameters", "of": {"nucleus": "121Sb"}, "method": {"name": "r²SCAN", "program": "dft", "known_error": "In our tests its isomer shifts missed 16 measured ones by 0.5 mm/s on average, and its quadrupole couplings missed 83 measured ones of various elements, three of them Sb's, by 10% in the median."}, "notes": ["The parameters are for atoms at rest. Velocities are for the γ ray of 37.13 keV. The coupling is eQVzz, for the ground level's tabulated quadrupole moment Q of −543 mb (Stone, IAEA, INDC(NDS)-0833, 2021).", "The isomer shift is against InSb, from the density at the nucleus by a straight line that is fitted to the measured shifts of 16 sites. In our tests that line put InSb itself at +0.47 mm/s, and not at zero. How well it ranks similar crystals hasn't been tested.", "Spin–orbit coupling is left out, which can move the gradients at and beside Sb. In our tests it moved some heavy elements' by next to nothing, and Bi's in Bi₂Se₃ by over half."], "caution": "Some of these results are doubtful; see the notes after them.", "structure": {"cell": {"a": 7.366, "c": 3.799}, "sites": [["Ca", "1a", 0, 0, 0], ["Rh", "3j", 0.5396, 0.4604, 0], ["Rh", "3k", 0.1931, 0.8069, 0.5], ["Sb", "1c", "1/3", "2/3", 0], ["As", "3k", 0.8113, 0.1887, 0.5]], "relaxed_in": "r²SCAN", "starting_structure": "a calculated one from the Open Quantum Materials Database"}, "values": {"sites": {"Sb": {"isomer_shift_mm_per_s": 2.78, "quadrupole_coupling_mm_per_s": 0.72, "Vzz_1e21_V_per_m2": -1.65, "asymmetry": 0, "Vzz_axis": "along c"}}}, "ground_state": {"method": "r²SCAN", "program": "dft", "energy_above_hull_meV_per_atom": 36, "magnetic_order": "none"}, "notes_on_the_results": {"notes": ["At Sb, a coarser mesh of k-points changes the quadrupole coupling by 0.04 mm/s.", "By Löwdin's projections, Sb's valence shell holds 1.48 s and 3.25 p electrons, of which the p orbital along the axis of Vzz holds 1.08 electrons, and the two across it 1.09 each on average. These counts move charge from anions to cations, so they compare only between sites with like neighbours, and to about 0.03 electron. In our tests an imbalance of under 0.2 electron followed the gradient poorly. In a few test crystals an s electron was worth about −19 mm/s of shift, and a p electron +1."]}, "run_times": {"this_property": ["r²SCAN single point with electric field gradients (11 atoms, 1,377 k-points): 16 s on 16 vCPUs (AMD EPYC).", "r²SCAN single point with electric field gradients (11 atoms, 637 k-points): 38 s on 4 vCPUs (AMD EPYC).", "r²SCAN single point (11 atoms, 637 k-points): 47 s on 4 vCPUs (AMD EPYC).", "Together these used 9.9 vCPU-minutes."]}}